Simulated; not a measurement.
{"material": "RuAl(110) on BN(0001) (layered boron nitride structure)", "family": "metal films on covalent crystals", "design": {"metal": "RuAl(110)", "substrate": "hBN(0001)"}, "interface": "RuAl(110) on BN(0001) (layered boron nitride structure)", "metal_structure": "caesium chloride", "model": "A clean film on a clean face, at 0 K. It is strained to a common cell with at least six of its atoms to a layer, and never to a smaller one or a multiple of that, even where the two lattices match, so it usually meets the face at many different sites. The work of adhesion is the work to part them, or twice the metal's surface energy if that is less. The contact angle follows from it by the Young–Dupré equation.", "method": "r²SCAN+rVV10 with PAW at 450 eV, in the DFT code. The learned potential PET-MAD searched for the face's reconstruction and the film's placing, and DFT relaxed the lowest that it found, with the ceramic's lower half held and the film's outer layers rigid. There is no dipole correction. Each material's crystal and surface energy, and an insulator's band edges, were calculated once beforehand, and aren't among this design's timed runs.", "check_against_measurements": {"summary": "This method failed its check. The work of adhesion was compared with published wetting, mostly read at second hand. Nearly all is of liquid drops, whose works were divided by 0.78, the median ratio of the liquids' measured tensions to the calculated surface energies. On 27 pairs, changes were 0.65 J/m² off, where 0.45 was allowed and predicting none gives 0.61, and the values were 0.7 J/m² too high on average, perhaps because the measured faces were oxidised. Changes of metal on one crystal were 0.44 off, against 0.70, and changes of crystal 0.92, against 0.36. The angle was not scored, and the height and the barrier are unchecked. Only six of the listed crystals were compared, and no film of Sb, Bi or a compound.", "properties": {}}, "warnings": ["The film is perfectly ordered, and none of its elements is let gather at a face. Its contact angle is only formal."], "work_of_adhesion_J_per_m2": 0.56, "work_to_part_J_per_m2": 0.56, "work_to_part_before_sides_relax_J_per_m2": 0.82, "work_to_part_by_PET_MAD_J_per_m2": 0.31, "given_back_as_sides_relax_J_per_m2": {"film": 0.03, "ceramic": 0.23}, "contact_angle_degrees": 142, "metal_surface_energy_J_per_m2": 2.7, "ceramic_surface_energy_mean_of_both_faces_J_per_m2": 0.2, "first_layer_above_highest_ceramic_atom_angstrom": 2.26, "first_layer_to_nearest_ceramic_atom": {"Al–B": {"least_angstrom": 2.73, "mean_angstrom": 3.09, "film_atoms": 5, "film_atoms_near_the_least": 2, "near_means_within_angstrom": 0.35}, "Al–N": {"least_angstrom": 2.51, "mean_angstrom": 2.94, "film_atoms": 5, "film_atoms_near_the_least": 2, "near_means_within_angstrom": 0.35}, "Ru–B": {"least_angstrom": 2.66, "mean_angstrom": 3.01, "film_atoms": 5, "film_atoms_near_the_least": 3, "near_means_within_angstrom": 0.35}, "Ru–N": {"least_angstrom": 2.26, "mean_angstrom": 2.72, "film_atoms": 5, "film_atoms_near_the_least": 3, "near_means_within_angstrom": 0.35}}, "in_the_top_angstrom_of_a_cell_of_the_bare_face": "1 N and 1 B", "area_angstrom2": 65.0, "film_principal_strains": [0.0287, 0.0079], "angle_as_laid_between_film_shortest_in_plane_bond_and_face_shortest_repeat_degrees": 4.7, "k_mesh": [6, 2, 1], "electron_barrier_with_HSE06_edges_eV": 3.02, "ceramic_HSE06_gap_on_its_mesh_eV": 5.73, "barrier_range_over_the_middle_atoms_eV": 0.15, "barrier_definition": "The bulk's HSE06 conduction edge, lined up on the electrostatic potential at the slab's middle atoms, less the slab's r²SCAN+rVV10 Fermi level. The range is the span of those atoms' line-ups. That span is between single sites of a thin, relaxed slab, and isn't the mean's error. In 173 test designs the innermost atoms alone moved the mean by at most about 0.25 eV.", "bulk_HSE06_and_r2SCAN_edges_seconds_on_16_CPUs": 17, "crystals": ["RuAl is indexed in Pm-3m, with a = 2.977 Å, as DFT relaxed it. It started from the Crystallography Open Database's entry 1527371, which PET-MAD relaxed first."], "structure_relaxed_by_PET_MAD": {"cell_angstrom": [[-0.0, 4.331, 0.0], [-15.003, 0.0, 0.0], [0.0, 0.0, 30.37]], "elements": ["B", "B", "B", "B", "B", "B", "B", "B", "B", "B", "B", "B", "N", "N", "N", "N", "N", "N", "N", "N", "N", "N", "N", "N", "B", "B", "B", "B", "B", "B", "B", "B", "B", "B", "B", "B", "N", "N", "N", "N", "N", "N", "N", "N", "N", "N", "N", "N", "B", "B", "B", "B", "B", "B", "B", "B", "B", "B", "B", "B", "N", "N", "N", "N", "N", "N", "N", "N", "N", "N", "N", "N", "B", "B", "B", "B", "B", "B", "B", "B", "B", "B", "B", "B", "N", "N", "N", "N", "N", "N", "N", "N", "N", "N", "N", "N", "Al", "Al", "Al", "Al", "Al", "Ru", "Ru", "Ru", "Ru", "Ru", "Al", "Al", "Al", "Al", "Al", "Ru", "Ru", "Ru", "Ru", "Ru", "Al", "Al", "Al", "Al", "Al", "Ru", "Ru", "Ru", "Ru", "Ru", "Al", "Al", "Al", "Al", "Al", "Ru", "Ru", "Ru", "Ru", "Ru"], "positions_angstrom": [[-11.242, 0.726, 5.502], [-12.492, 2.892, 5.502], [-8.742, 0.726, 5.502], [-9.992, 2.892, 5.502], [-6.241, 0.726, 5.502], [-7.491, 2.892, 5.502], [-3.741, 0.726, 5.502], [-4.991, 2.892, 5.502], [-1.24, 0.726, 5.502], [-2.49, 2.892, 5.502], [-13.743, 0.726, 5.502], [-14.993, 2.892, 5.502], [-12.492, 1.448, 5.5], [-13.743, 3.614, 5.5], [-9.992, 1.448, 5.5], [-11.242, 3.614, 5.5], [-7.491, 1.448, 5.5], [-8.742, 3.614, 5.5], [-4.991, 1.448, 5.5], [-6.241, 3.614, 5.5], [-2.49, 1.448, 5.5], [-3.741, 3.614, 5.5], [-14.993, 1.448, 5.5], [-1.24, 3.614, 5.5], [-12.502, 1.444, 8.813], [-13.753, 3.609, 8.813], [-10.002, 1.444, 8.813], [-11.252, 3.609, 8.813], [-7.502, 1.444, 8.813], [-8.752, 3.609, 8.813], [-5.001, 1.444, 8.813], [-6.251, 3.609, 8.813], [-2.5, 1.444, 8.813], [-3.751, 3.609, 8.813], [-0.0, 1.444, 8.813], [-1.25, 3.609, 8.813], [-11.252, 0.722, 8.813], [-12.502, 2.887, 8.813], [-8.752, 0.722, 8.813], [-10.002, 2.887, 8.813], [-6.251, 0.722, 8.813], [-7.502, 2.887, 8.813], [-3.751, 0.722, 8.813], [-5.001, 2.887, 8.813], [-1.25, 0.722, 8.813], [-2.5, 2.887, 8.813], [-13.753, 0.722, 8.813], [0.0, 2.887, 8.813], [-11.252, 0.782, 12.622], [-12.504, 2.948, 12.64], [-8.752, 0.782, 12.491], [-10.002, 2.948, 12.568], [-6.253, 0.781, 12.35], [-7.503, 2.947, 12.406], [-3.751, 0.781, 12.356], [-5.002, 2.948, 12.332], [-1.253, 0.782, 12.496], [-2.502, 2.947, 12.413], [-13.755, 0.782, 12.623], [-0.003, 2.948, 12.57], [-12.504, 1.504, 12.644], [-13.756, 3.67, 12.626], [-10.002, 1.504, 12.57], [-11.252, 3.67, 12.625], [-7.505, 1.503, 12.402], [-8.753, 3.669, 12.49], [-5.003, 1.504, 12.323], [-6.255, 3.669, 12.338], [-2.501, 1.504, 12.41], [-3.751, 3.669, 12.344], [-0.003, 1.504, 12.573], [-1.252, 3.669, 12.497], [-12.499, 1.594, 16.58], [-13.783, 3.74, 16.636], [-9.928, 1.589, 16.477], [-11.214, 3.74, 16.638], [-7.429, 1.575, 16.068], [-8.661, 3.743, 16.493], [-4.998, 1.582, 15.583], [-6.209, 3.75, 15.824], [-2.567, 1.575, 16.07], [-3.788, 3.75, 15.83], [-0.066, 1.589, 16.472], [-1.334, 3.743, 16.491], [-11.211, 0.873, 16.517], [-12.498, 3.036, 16.434], [-8.666, 0.868, 16.298], [-9.939, 3.032, 16.382], [-6.241, 0.856, 15.677], [-7.396, 3.02, 16.208], [-3.755, 0.857, 15.682], [-4.998, 3.019, 15.556], [-1.328, 0.868, 16.294], [-2.599, 3.021, 16.208], [-13.787, 0.874, 16.514], [-0.055, 3.032, 16.381], [-1.947, 5.205, 18.665], [-5.002, 5.202, 18.626], [-8.057, 5.205, 18.662], [-11.035, 5.21, 18.729], [-13.97, 5.209, 18.73], [-0.408, 3.033, 18.527], [-3.369, 3.036, 18.395], [-6.633, 3.034, 18.396], [-9.594, 3.032, 18.527], [-12.503, 3.028, 18.599], [-2.017, 3.033, 20.625], [-5.001, 3.033, 20.557], [-7.984, 3.033, 20.625], [-10.994, 3.033, 20.702], [-14.01, 3.033, 20.702], [-0.503, 5.2, 20.724], [-3.507, 5.198, 20.675], [-6.494, 5.199, 20.675], [-9.498, 5.2, 20.723], [-12.502, 5.198, 20.75], [-2.0, 5.198, 22.765], [-5.001, 5.198, 22.765], [-8.002, 5.198, 22.765], [-11.002, 5.198, 22.765], [-14.003, 5.198, 22.765], [-0.5, 3.033, 22.765], [-3.501, 3.033, 22.765], [-6.501, 3.033, 22.765], [-9.502, 3.033, 22.765], [-12.502, 3.033, 22.765], [-2.0, 3.033, 24.87], [-5.001, 3.033, 24.87], [-8.002, 3.033, 24.87], [-11.002, 3.033, 24.87], [-14.003, 3.033, 24.87], [-0.5, 5.198, 24.87], [-3.501, 5.198, 24.87], [-6.501, 5.198, 24.87], [-9.502, 5.198, 24.87], [-12.502, 5.198, 24.87]]}, "structure_relaxed_by_DFT": {"cell_angstrom": [[-0.0, 4.331, 0.0], [-15.003, 0.0, 0.0], [0.0, 0.0, 30.37]], "elements": ["B", "B", "B", "B", "B", "B", "B", "B", "B", "B", "B", "B", "N", "N", "N", "N", "N", "N", "N", "N", "N", "N", "N", "N", "B", "B", "B", "B", "B", "B", "B", "B", "B", "B", "B", "B", "N", "N", "N", "N", "N", "N", "N", "N", "N", "N", "N", "N", "B", "B", "B", "B", "B", "B", "B", "B", "B", "B", "B", "B", "N", "N", "N", "N", "N", "N", "N", "N", "N", "N", "N", "N", "B", "B", "B", "B", "B", "B", "B", "B", "B", "B", "B", "B", "N", "N", "N", "N", "N", "N", "N", "N", "N", "N", "N", "N", "Al", "Al", "Al", "Al", "Al", "Ru", "Ru", "Ru", "Ru", "Ru", "Al", "Al", "Al", "Al", "Al", "Ru", "Ru", "Ru", "Ru", "Ru", "Al", "Al", "Al", "Al", "Al", "Ru", "Ru", "Ru", "Ru", "Ru", "Al", "Al", "Al", "Al", "Al", "Ru", "Ru", "Ru", "Ru", "Ru"], "positions_angstrom": [[-11.242, 0.726, 5.502], [-12.492, 2.892, 5.502], [-8.742, 0.726, 5.502], [-9.992, 2.892, 5.502], [-6.241, 0.726, 5.502], [-7.491, 2.892, 5.502], [-3.741, 0.726, 5.502], [-4.991, 2.892, 5.502], [-1.24, 0.726, 5.502], [-2.49, 2.892, 5.502], [-13.743, 0.726, 5.502], [-14.993, 2.892, 5.502], [-12.492, 1.448, 5.5], [-13.743, 3.614, 5.5], [-9.992, 1.448, 5.5], [-11.242, 3.614, 5.5], [-7.491, 1.448, 5.5], [-8.742, 3.614, 5.5], [-4.991, 1.448, 5.5], [-6.241, 3.614, 5.5], [-2.49, 1.448, 5.5], [-3.741, 3.614, 5.5], [-14.993, 1.448, 5.5], [-1.24, 3.614, 5.5], [-12.502, 1.444, 8.813], [-13.753, 3.609, 8.813], [-10.002, 1.444, 8.813], [-11.252, 3.609, 8.813], [-7.502, 1.444, 8.813], [-8.752, 3.609, 8.813], [-5.001, 1.444, 8.813], [-6.251, 3.609, 8.813], [-2.5, 1.444, 8.813], [-3.751, 3.609, 8.813], [0.0, 1.444, 8.813], [-1.25, 3.609, 8.813], [-11.252, 0.722, 8.813], [-12.502, 2.887, 8.813], [-8.752, 0.722, 8.813], [-10.002, 2.887, 8.813], [-6.251, 0.722, 8.813], [-7.502, 2.887, 8.813], [-3.751, 0.722, 8.813], [-5.001, 2.887, 8.813], [-1.25, 0.722, 8.813], [-2.5, 2.887, 8.813], [-13.753, 0.722, 8.813], [0.0, 2.887, 8.813], [-11.254, 0.81, 12.295], [-12.505, 2.976, 12.319], [-8.755, 0.81, 12.148], [-10.004, 2.976, 12.228], [-6.255, 0.809, 12.02], [-7.506, 2.975, 12.071], [-3.751, 0.809, 12.023], [-5.003, 2.975, 12.003], [-1.252, 0.81, 12.155], [-2.501, 2.975, 12.076], [-13.756, 0.81, 12.298], [-0.003, 2.976, 12.234], [-12.505, 1.532, 12.328], [-13.756, 3.697, 12.308], [-10.004, 1.532, 12.234], [-11.253, 3.697, 12.304], [-7.507, 1.531, 12.068], [-8.756, 3.697, 12.146], [-5.003, 1.53, 11.998], [-6.256, 3.696, 12.015], [-2.5, 1.531, 12.074], [-3.751, 3.696, 12.018], [-0.003, 1.532, 12.24], [-1.251, 3.697, 12.153], [-12.512, 1.549, 16.119], [-13.801, 3.718, 16.185], [-9.968, 1.546, 15.855], [-11.223, 3.718, 16.181], [-7.508, 1.55, 15.308], [-8.722, 3.722, 15.628], [-5.012, 1.552, 15.103], [-6.261, 3.717, 15.164], [-2.517, 1.55, 15.321], [-3.764, 3.717, 15.172], [-0.055, 1.546, 15.867], [-1.301, 3.722, 15.641], [-11.235, 0.838, 15.99], [-12.512, 3.0, 16.141], [-8.75, 0.832, 15.514], [-9.947, 2.996, 15.975], [-6.266, 0.83, 15.136], [-7.508, 2.994, 15.316], [-3.758, 0.83, 15.142], [-5.012, 2.994, 15.077], [-1.274, 0.832, 15.529], [-2.517, 2.994, 15.332], [-13.79, 0.838, 15.996], [-0.074, 2.997, 15.981], [-1.975, 5.142, 18.498], [-5.002, 5.136, 18.484], [-8.03, 5.142, 18.497], [-11.01, 5.159, 18.498], [-13.999, 5.159, 18.497], [-0.473, 2.978, 18.342], [-3.492, 2.972, 18.441], [-6.512, 2.972, 18.443], [-9.533, 2.979, 18.34], [-12.505, 2.984, 18.397], [-1.988, 2.979, 20.491], [-5.002, 2.977, 20.5], [-8.018, 2.979, 20.49], [-10.987, 2.984, 20.492], [-14.02, 2.984, 20.493], [-0.496, 5.144, 20.521], [-3.5, 5.143, 20.522], [-6.504, 5.143, 20.521], [-9.508, 5.144, 20.521], [-12.504, 5.147, 20.514], [-2.002, 5.143, 22.577], [-5.002, 5.143, 22.577], [-8.003, 5.143, 22.577], [-11.004, 5.143, 22.577], [-14.004, 5.143, 22.577], [-0.501, 2.977, 22.577], [-3.502, 2.977, 22.577], [-6.503, 2.977, 22.577], [-9.503, 2.977, 22.577], [-12.504, 2.977, 22.577], [-2.002, 2.977, 24.682], [-5.002, 2.977, 24.682], [-8.003, 2.977, 24.682], [-11.004, 2.977, 24.682], [-14.004, 2.977, 24.682], [-0.501, 5.143, 24.682], [-3.502, 5.143, 24.682], [-6.503, 5.143, 24.682], [-9.503, 5.143, 24.682], [-12.504, 5.143, 24.682]]}, "notes_on_the_results": {"warnings": ["The ceramic's top, from which the height is taken, is at its highest B, and 0.80 Å above the bare face's. Of the atoms in its outer 1 Å, 7 of 12 B have risen by 0.24 to 0.80 Å, 7 of 12 N have risen by 0.12 to 0.75 Å, 3 of 12 B have sunk by 0.22 to 0.28 Å and 3 of 12 N have sunk by 0.25 to 0.31 Å. The rest have kept their heights within 0.1 Å.", "The ceramic itself would cleave for less than the work of adhesion, at 0.40 J/m²."]}, "run_times": ["search of a film's placings with PET-MAD (136 atoms): 142 s on 16 vCPUs (AMD EPYC).", "r²SCAN+rVV10 relaxation of a slab, 5 runs (40 to 136 atoms): 50 to 1,687 s each on 16 vCPUs (AMD EPYC, Intel Xeon).", "r²SCAN+rVV10 levels of a slab (136 atoms): 53 s on 16 vCPUs (AMD EPYC)."]}